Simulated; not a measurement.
{"formula": "SrIr4Si3", "space_group": "P4/mmm", "property": "optical response and colour of a metal", "method": {"name": "r²SCAN", "program": "dft", "known_error": "In our tests on 21 metals, its reflectance near 633 nm missed the measured one by 4 percentage points in the median, but by 19 to 28 in copper, TiN and AuAl₂, and in an earlier test by 38 in VN."}, "notes": ["The spectrum is that of independent particles, without local fields or spin–orbit coupling. The free electrons' damping isn't calculated, but taken as 0.1 eV. The transitions between bands are smeared by 0.1 eV, and their lifetimes, which would smooth peaks and dips, are left out.", "A reflectance is a flat surface's at normal incidence, and the colour is that of its mirror reflection in daylight. They and ε are means over polarisations. The film is free-standing and has that mean ε, and the sunlight is AM1.5G. The sphere is far smaller than the wavelength, and a value for a range is a mean over photon energy. The dip is the lowest clear local minimum from 390 to 750 nm, and its place is only rough.", "The lowest plasmon is taken as the first energy at which ε₁ rises through zero with an ε₂ under 2, or under 5 if that zero is sharp. The strongest peak of energy loss can lie far higher. Over 8 eV ε₁ often grazes zero, so the plasmon can be many eV wide, and another zero could have counted. Its energy hasn't been tested against measurement."], "values": {"unscreened_plasma_energy_of_free_electrons_eV": 4.93, "least_unscreened_plasma_energy_over_polarisations_eV": 4.62, "polarisation_of_plasmon_and_onset": "none, as they are those of the mean ε", "lowest_plasmon_eV": 20.59, "interband_onset_eV": null, "reflectance_percent": {"450 nm": 49, "550 nm": 46, "633 nm": 43, "650 nm": 42}, "permittivity_at_633_nm": {"ε1": 4.5, "ε2": 12}, "dip_in_reflectance": {"wavelength_nm": 720, "reflectance_percent": 41}, "interband_ε2": {"0.5 eV": 61, "0.75 eV": 51, "1 eV": 19, "1.25 eV": 14, "1.5 eV": 8.7, "2 eV": 12, "3 eV": 11, "5 eV": 7.8}, "colour_CIELAB": {"L*": 73, "a*": -2, "b*": -3, "C*": 4}, "sunlight_absorbed_by_an_opaque_piece_percent": 44, "daylight_through_a_10_nm_film_percent": 29, "width_of_hyperbolic_range_eV": 0.0, "absorption_of_a_small_sphere_in_water_um2_per_um3": {"400 to 700 nm": 17, "700 to 1350 nm": 9.1}, "mean_interband_ε2_from_800_to_2500_nm": 30}, "structure": {"cell": {"a": 4.061, "c": 8.043}, "sites": [["Sr", "1a", 0, 0, 0], ["Ir", "4i", 0, 0.5, 0.3227], ["Si", "1b", 0, 0, 0.5], ["Si", "2h", 0.5, 0.5, 0.1752]], "relaxed_in": "r²SCAN", "starting_structure": "a calculated one from the Alexandria database"}, "ground_state": {"method": "r²SCAN", "program": "dft", "energy_above_hull_meV_per_atom": 28, "magnetic_order": "none"}, "notes_on_the_results": {"notes": ["The free electrons' plasma energy is 4.93 eV (5.1 across c and 4.6 along c). The mean ε₁ first rises through zero at 1.64 eV, but with an ε₂ of 9.6 that is too damped to count as a plasmon. The lowest zero that is sharp, or has little loss, is the plasmon at 20.59 eV.", "Up to 8 eV, the mean ε₂ of the transitions between bands has a local peak of 16 at 2.4 eV. It is already over 1 at 0.3 eV, the lowest energy that is looked at, so no onset is given. A clear window, in which it stays under 1 just above the plasmon, is looked for only where the plasmon lies under 5 eV.", "At 633 nm, depending on the polarisation, it reflects 44% across c and 40% along c, a contrast of 3 points by the unrounded values.", "Between 0.5 and 5 eV, a small sphere of it in water absorbs with its most prominent peak at 3.44 eV, where its cross-section for each volume is 38 μm² per μm³ and ε is −0.19 + 7.7i for the polarisation that absorbs most. By 5 eV that cross-section has risen further, to 46. The sphere's plasmon needs ε₁ near −3.5 and a small ε₂.", "From 6.51 eV to 8 eV, the highest that is looked at, ε₁ is negative for one polarisation and positive for another, and that is the widest of several such stretches. But to count as hyperbolic it has to be larger in size than ε₂ in both, and no such range is 0.05 eV wide. Within that stretch it comes nearest at 6.80 eV, where ε is 0.60 + 5.3i across c and −0.66 + 5.5i along c."]}, "run_times": {"this_property": ["r²SCAN single point with independent-particle optics (8 atoms, 432 k-points, 112 bands, k·p interpolation between the k-points): 73 s on 4 vCPUs (AMD EPYC)."]}}